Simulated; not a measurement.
{"formula": "Rh4GeSi3", "space_group": "Pm", "property": "plasma frequency and Fermi velocity", "method": {"name": "r²SCAN", "program": "The DFT code and BoltzTraP2 26.3.1", "known_error": "In our tests on 28 metals, its plasma frequencies missed the measured ones by 13% in the median and were mostly too high, most of all in the magnets Fe and FeSn, at 1.7 and 2.6 times the measured."}, "notes": ["BoltzTraP2 interpolated the bands from 10496 irreducible k-points. The sums over the Fermi surface are at 300 K, without spin–orbit coupling. The plasma frequency is Drude's, unscreened. All electrons are taken to have one mean free path λ, which isn't calculated. Correlations that make electrons heavier are left out."], "structure": {"cell": {"a": 5.579, "b": 3.13, "c": 6.413, "beta": 90.17}, "sites": [["Rh", "1a", 0, 0, 0], ["Rh", "1a", 0.4952, 0, 0.0907], ["Rh", "1b", 0.0054, 0.5, 0.6048], ["Rh", "1b", 0.4975, 0.5, 0.5058], ["Ge", "1a", 0.8157, 0, 0.357], ["Si", "1a", 0.315, 0, 0.741], ["Si", "1b", 0.1889, 0.5, 0.2399], ["Si", "1b", 0.6855, 0.5, 0.8569]], "relaxed_in": "r²SCAN", "starting_structure": "a calculated one from the Open Quantum Materials Database"}, "values": {"plasma_frequency_eV": 2.6, "rms_fermi_velocity_1e5_m_per_s": 3.41, "resistivity_times_mean_free_path_1e-16_ohm_m2": 26.6, "lowest_plasma_frequency_eV": 1.31, "highest_plasma_frequency_eV": 3.61, "resistivity_times_mean_free_path_along_best_axis_1e-16_ohm_m2": 14.6, "resistivity_times_mean_free_path_along_worst_axis_1e-16_ohm_m2": 90.3}, "ground_state": {"method": "r²SCAN", "program": "dft", "energy_above_hull_meV_per_atom": 10, "magnetic_order": "none"}, "notes_on_the_results": {"notes": ["The plasma frequency is 3.61 eV along b, 2.36 at 3° from the normal to the ab plane and 1.31 at 3° from a, with a root mean square of 2.60. On their own k-mesh, these sums have 0.31 states per eV and atom at the Fermi level.", "The resistivity times λ is 14.6 × 10⁻¹⁶ Ω m² along b, 29.8 along c and 90.3 along a, with a harmonic mean of 26.6."]}, "run_times": {"this_property": ["r²SCAN single point with band energies, 17 runs (8 atoms, 378 k-points): from 11 s (bands at 186 k-points) to 36 s (bands at 1,500 k-points) on 16 vCPUs (AMD EPYC), summing to 6.7 min.", "BoltzTraP2, band interpolation and Boltzmann transport, 3 runs (8 atoms): from 3 s (4 bands, 186 irreducible k-points) to 7 s (5 bands, 1,342 irreducible k-points) on 4 vCPUs (AMD EPYC), summing to 14 s.", "BoltzTraP2, band interpolation and Boltzmann transport, 2 runs (8 atoms): 30 s (5 bands, 3,824 irreducible k-points) and 5.4 min (6 bands, 10,496 irreducible k-points) on 32 vCPUs.", "Together these used 4.9 vCPU-hours."]}}